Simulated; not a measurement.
{"formula": "Sb2Se3", "space_group": "Pnma", "property": "the gap in a hybrid whose exact exchange follows the crystal's screening at every distance", "method": {"name": "a range-separated dielectric-dependent hybrid, starting from the crystal as relaxed in r²SCAN+rVV10", "program": "dft", "run_in": "DD-RSH-CAM with spin–orbit coupling", "in_general": "DD-RSH-CAM (Chen et al., 2018, Phys. Rev. Materials 2, 073803) has full exact exchange at short range, and at long range a share 1/ε∞, by r²SCAN. Elements beyond Ni bring spin–orbit coupling, except beside some lanthanides. Zero-point motion is omitted. On 37 semiconductors without O or Cu, at measured cells, its mean error was 0.16 eV, and plain HSE06's 0.22. Many oxides' gaps are 0.5 to 1 eV too wide. The DFT code gives the permittivity, the screening and the levels. Our own scripts fit the range, and find the band edges, taking levels between the k-mesh's points from a like hybrid of shorter range."}, "caution": "Some of these results are doubtful; see the notes after them.", "values": {"band_gap_by_DD-RSH-CAM_in_eV": 1.26, "excess_of_the_least_direct_gap_over_the_band_gap_by_DD-RSH-CAM_in_eV": 0.02, "electronic_permittivity_by_r²SCAN": 15.03, "inverse_range_of_the_screening_in_Å⁻¹": 1.18}, "structure": {"cell": {"a": 12.01, "b": 3.989, "c": 11.599}, "sites": [["Sb", "4c", 0.0302, 0.25, 0.1708], ["Sb", "4c", 0.3551, 0.25, 0.9615], ["Se", "4c", 0.053, 0.25, 0.6287], ["Se", "4c", 0.2105, 0.25, 0.306], ["Se", "4c", 0.372, 0.25, 0.5541]], "relaxed_in": "r²SCAN+rVV10", "starting_structure": "a measured one from the Crystallography Open Database"}, "notes_on_the_results": {"notes": ["The DFT code calculated the crystal as relaxed in r²SCAN+rVV10, with no atom moved, and made its orbitals self-consistent in the dielectric-dependent hybrid DD-RSH-CAM. Here its share of exact exchange falls from 100% at short range to 6.7% at long range, and the rest is PBE's. The share is half way down when two electrons are 0.40 Å apart.", "The share at long range is the inverse of the electronic permittivity, which by perturbation theory in r²SCAN is 15.0, the mean of the principal values 9.9, 17.1 and 18.1. One share is a rough description of screening that differs so much by direction.", "The inverse range, μ = 1.18 Å⁻¹, is fitted to the screening, as calculated at 1262 wavevectors in the random-phase approximation on r²SCAN's bands.", "Band gap in DD-RSH-CAM, with spin–orbit coupling: 1.26 eV, indirect, from a point near k = (0, 0, 0.18) to a point near k = (0, 0, 0.29). At their nearest, the two edges' k-points lie 0.06 Å⁻¹ apart. The least direct gap is 1.28 eV, at a point near k = (0, 0, 0.22). Without the coupling the band gap is 1.34 eV. The change that the coupling makes was found on a coarser k-mesh. Here k is in the reciprocal axes of the conventional cell."]}, "run_times": {"this_calculation": ["r²SCAN DFPT permittivity and Born charges with their ground state (20 atoms, 40 k-points, 960-point k-mesh for the field's response in a reduced basis): 16 min on 16 vCPUs (AMD EPYC).", "RPA@r²SCAN dielectric matrix at one q-point with its ground state (20 atoms, 2 k-points, 2,318 empty bands, 100 eV screening cutoff): 3.8 min on 16 vCPUs (Intel Xeon).", "DD-RSH-CAM single point (20 atoms, 32 k-points): 4.6 min on 32 vCPUs (AMD EPYC).", "DD-RSH-CAM single point (20 atoms, 6 k-points): 47 s on 16 vCPUs (AMD EPYC).", "DD-RSH-CAM's screened stand-in single point with band energies (20 atoms, 32 k-points, bands at 4 k-points): 4.4 min on 32 vCPUs (Intel Xeon).", "DD-RSH-CAM's screened stand-in single point with band energies (20 atoms, 6 k-points, bands at 8 k-points): 4.1 min on 16 vCPUs (Intel Xeon).", "r²SCAN+SOC single point with band energies (20 atoms, 12 k-points, with a search for the band edges over many further k-points): 1.8 h on 16 vCPUs (AMD EPYC).", "DD-RSH-CAM+SOC single point (20 atoms, 6 k-points): 4.1 min on 32 vCPUs (AMD EPYC).", "DD-RSH-CAM's screened stand-in+SOC single point with band energies (20 atoms, 6 k-points, bands at 4 k-points): 6.7 min on 32 vCPUs (AMD EPYC).", "Together these used 45 vCPU-hours."]}}